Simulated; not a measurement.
{"formula": "KGd2CuSe4", "space_group": "Cmcm", "property": "band gap and magnetic moments under pressure", "method": {"name": "r²SCAN+rVV10, from cells of slightly less and more volume with the shape and atoms relaxed, at 0 K", "program": "dft", "known_error": "In our tests of r²SCAN on nine mostly stiff crystals without moments, the gap's dE/d ln V was on average 1.0 eV from the measured one and its dE/dP 7 meV per GPa, though a soft crystal's error per GPa can be many times that, and those tests say nothing of a magnet's slopes."}, "notes": ["The remaining notes are on the crystal's structure and ground state.", "r²SCAN+rVV10 can choose the wrong magnetic order, or give one to a crystal that really has none."], "caution": "The crystal's structure or ground state is in some doubt; see the notes after the results.", "values": {"gap_slope_with_pressure_meV_per_GPa": -31.8, "gap_slope_with_log_volume_eV": 1.58, "least_direct_gap_slope_with_log_volume_eV": 1.07, "log_moment_slope_with_log_volume": 0.01, "hydrostatic_bulk_modulus_GPa": 49.7}, "structure": {"cell": {"a": 4.115, "b": 13.994, "c": 14.285}, "sites": [["K", "4c", 0, 0.1108, 0.25], ["Gd", "8f", 0, 0.3652, 0.0639], ["Cu", "4c", 0, 0.8402, 0.25], ["Se", "4a", 0, 0, 0], ["Se", "4c", 0, 0.4357, 0.25], ["Se", "8f", 0, 0.2664, 0.6143]], "relaxed_in": "r²SCAN+rVV10", "starting_structure": "a calculated one from the Materials Project"}, "ground_state": {"method": "r²SCAN+rVV10", "program": "dft", "energy_above_hull_meV_per_atom": 0, "band_gap_eV": 1.07, "magnetic_order": "antiferromagnetic"}, "notes_on_the_results": {"notes": ["With 2% less and more volume (steps of 0.02 in ln V), and the shape and atoms relaxed, in the same magnetic order, the pressure changes by +1.04 and −0.95 GPa, which is a bulk modulus of 49.7 GPa. Each 1% of volume changes a by 0.28%, b by 0.42% and c by 0.31%.", "The r²SCAN+rVV10 gap changes by −32 meV when squeezed and by +31 meV when stretched, so dE/d ln V is 1.58 eV and dE/dP is −31.8 meV per GPa.", "The least direct gap changes by −21 meV when squeezed and by +22 meV when stretched, so its dE/d ln V is 1.07 eV and its dE/dP is −21.6 meV per GPa.", "The integral of the spin density's size, which is 1.79 μB per atom, changes by −0.02% when squeezed and by +0.02% when stretched, so d ln m/d ln V is 0.01.", "The remaining notes are on the crystal's structure and ground state.", "At its size, the gap in r²SCAN+rVV10 is typically 20 to 40% too narrow, by our tests, and can be under half the real one."]}, "run_times": {"this_property": ["r²SCAN+rVV10 relaxation in a fixed cell, 6 runs (16 atoms, 96 k-points, spin-polarised): from 22 s (1 step) to 3.2 min (5 steps) on 16 vCPUs, summing to 8.4 min.", "r²SCAN+rVV10 single point with band energies, 3 runs (16 atoms, 96 k-points, bands at 32 k-points, spin-polarised): 55 to 77 s each on 16 vCPUs (Intel Xeon), summing to 3.4 min.", "Together these used 3.2 vCPU-hours."]}}